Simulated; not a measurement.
{"step": "CHCHCCH* → CHCCHC* + H*", "face": "Cu(111)", "about": "Part of a network of reactions for the thermal atomic layer deposition of Cu on itself. The slab was cut from the crystal at rev-vdW-DF2's lattice (a = 3.608 Å), and is 6.2 Å thick, with its lowest 50% of atoms held. In rev-vdW-DF2's tests of this slab with Cl, CO and an adatom, a finer k-mesh than the energies' moved an energy of adsorption by up to 0.02 eV (1.4%), a wider cell (where the site was the same) by 0.03 eV (2.2%), and more held layers by 0.04 eV (3.0%), where the percentages are of those energies' mean size.", "method": "Plane-wave PAW DFT in our DFT code. rev-vdW-DF2 made the structures and vibrations, from starts that learned potentials proposed, and r²SCAN+rVV10, optB88-vdW and RPBE are single points on those structures. optB88-vdW is close kin to rev-vdW-DF2, so their agreement shows little, and RPBE has no dispersion, so it binds large fragments too weakly. A star marks what is adsorbed. Each fragment is alone in its cell on a clean face, where a film that grows is crowded and rough. Energies are electronic, with no zero-point energy unless they say so. The slab is Cu64, with its lowest 32 atoms held, in a cell of 0.90 nm² by 22.5 Å, with a dipole correction. Its k-mesh is 2×2 shifted for structures and 4×4 shifted for energies, which are extrapolated from a Gaussian smearing of 0.2 eV. Each energy had a search for lower electronic states. rev-vdW-DF2's also tested for a magnet, and the other methods have spin only where it found one. Wavenumbers are with the slab held still, so by the reduced mass the stretch of a bond to one of its atoms is too low, by up to about half where that atom is much the lighter. Reactants and products are each at their lowest found, and apart, from runs that aren't among those timed here. Atoms count as bonded within 1.22 times the sum of their covalent radii plus 0.1 Å, and hollows of different stacking aren't told apart.", "search": "The learned potential PET-MAD began 18 scans and 40 guesses with the bonds half made, and refined the lowest, which it also tried at 24 other places. Another learned potential climbed from 32 copies of the lowest tops. DFT tried 3 of the lowest paths, and a lower one may exist. Moves between sites and conformers are taken to be faster than the step. One calculator jumped between all these structures, which is the likely cause of any warning on its trajectory's energy.", "known_errors": ["Against 15 barriers of small molecules on Ru, Rh, Ir and NiAl, derived from measurements (three are those of functionals that match molecular beams, one of them RPBE), the mean absolute error was 0.41 eV (46% of the mean size) in rev-vdW-DF2, 0.50 (55%) in r²SCAN+rVV10, 0.35 (39%) in optB88-vdW and 0.16 (18%) in RPBE. On average rev-vdW-DF2 put the 7 from the gas 0.56 eV (77%) too low, the 5 splittings on the surface 0.29 eV (31%) too low and the 3 recombinations 0.28 eV (22%) too high. In rev-vdW-DF2, 29 differences between them of over 0.2 eV (0.87 on average) were 58% off, and 86% had the right sign. So rev-vdW-DF2 missed our pass mark (0.2 eV and 25%, with differences under 50% off and 85% right in sign). RPBE met it. Trends between faces are barely tested. No measured case had a halogen, a precursor or a large ligand, or was on Mo or a silicide.", "A random 162 steps were searched again on PET-MAD alone, about three times as hard and from another seed. In rev-vdW-DF2 its top was over 0.1 eV lower (about 14% of a typical barrier) in 24, and that much higher in 11. Only 10 of the lower ones were converged saddles that lead to the products, and those were at most 0.5 eV lower.", "As a test of the program alone, VASP made r²SCAN+rVV10 single points on the same structures for 1099 steps of smaller fragments without spin. Its barriers differed from our DFT code's by a mean 0.004 eV (0.6% of their mean size), and by at most 0.03."], "outcome": "The top is a saddle that was converged on DFT's forces, with a negative curvature along its mode. DFT relaxations from its two sides gave the structures before and after it. Those could stop at 0.05 eV/Å, so either may be a shelf and no true minimum.", "top_above_the_reactants_eV": {"rev-vdW-DF2": 1.67, "r²SCAN+rVV10": 1.66, "optB88-vdW": 1.75, "RPBE": 1.76, "range": "0.10 eV, 6% of their mean size (0.09 eV without RPBE)"}, "reaction_energy_eV": {"rev-vdW-DF2": 1.03, "r²SCAN+rVV10": 0.95, "optB88-vdW": 1.09, "RPBE": 1.1, "range": "0.15 eV, 14% of their mean size (0.14 eV without RPBE)", "signs": "agree"}, "rates": {"about": "By transition-state theory, at kT/h over the highest in free energy of the top and the two sides, with no tunnelling, diffusion or count of equivalent paths. Where two fragments meet, a constant is per site, and is to be multiplied by both coverages. The adsorbate's atoms vibrate harmonically on a rigid slab, with imaginary modes and those under 50 cm⁻¹ raised to that, which understates the entropy of what is loosely bound.", "°C": [200, 300, 400], "forward": {"rev-vdW-DF2_zero_point_change_to_the_top_eV": -0.17, "rev-vdW-DF2_prefactor_over_the_top_at_300_°C_per_s": "7.9e+12", "log10_rate_constant_per_s": {"rev-vdW-DF2": [-3.1, -0.2, 1.8], "r²SCAN+rVV10": [-3.0, -0.2, 1.8], "optB88-vdW": [-4.0, -0.9, 1.2], "RPBE": [-4.1, -1.1, 1.1], "range": [1.1, 0.9, 0.7], "range_without_RPBE": [1.0, 0.7, 0.6]}}, "backward": {"rev-vdW-DF2_zero_point_change_to_the_top_eV": -0.03, "rev-vdW-DF2_prefactor_over_the_top_at_300_°C_per_s": "9.3e+12", "log10_rate_constant_per_s": {"rev-vdW-DF2": [6.5, 7.7, 8.5], "r²SCAN+rVV10": [5.7, 7.0, 8.0], "optB88-vdW": [6.3, 7.5, 8.3], "RPBE": [6.2, 7.4, 8.3], "range": [0.8, 0.7, 0.5], "range_without_RPBE": [0.8, 0.7, 0.5]}}}, "in_rev-vdW-DF2": {"apart": {"CHCHCCH*": "C to 3 Cu (×3); C to 1 Cu", "CHCCHC*": "C to 3 Cu (×3); C to 1 Cu", "H*": "H to 3 Cu"}, "along_the_path": {"before": {"eV_against_the_top_on_the_structures_mesh": -1.64, "parting_C6–H7_Å": 1.1, "bonded": "C to 3 Cu (×3); C to 1 Cu"}, "top": {"eV_against_the_top_on_the_structures_mesh": 0.0, "parting_C6–H7_Å": 1.8, "bonded": "C to 3 Cu (×3); C to 1 Cu; H to 1 Cu"}, "after": {"eV_against_the_top_on_the_structures_mesh": -0.49, "parting_C6–H7_Å": 2.87, "bonded": "C to 3 Cu (×3); C to 1 Cu; H to 3 Cu"}}, "at_the_top": {"bonds_to_the_slab_Å": {"C1–Cu(s)": [2.12, 2.13, 2.16], "C3–Cu(s)": [2.04, 2.19, 2.24], "C4–Cu(s)": [2.15], "C6–Cu(s)": [1.94, 1.98, 2.07], "H7–Cu(s)": [1.59]}, "own_bonds_Å": {"C1–H2": 1.1, "C1–C3": 1.34, "C3–C4": 1.43, "C4–H5": 1.1, "C4–C6": 1.41}, "bader_charge_e": -1.07, "bader_charges_e": {"C1": -0.28, "H2": 0.09, "C3": -0.36, "C4": -0.01, "H5": 0.07, "C6": -0.45, "H7": -0.12}, "work_function_eV": {"clean": 5.02, "with_it": 4.49}, "d_band_centre_of_the_bonded_atoms_when_clean_eV": -2.44, "largest_move_of_a_slab_atom_Å": 0.22, "wavenumbers_cm-1": "894i 198 209 225 277 320 344 404 405 531 580 702 802 903 936 1156 1290 1460 1545 2993 3005", "structure_Å": "C1 0.00 0.00 1.59; H2 -0.11 -0.58 2.52; C3 -0.16 1.33 1.51; C4 -0.22 2.67 1.99; H5 0.51 3.02 2.73; C6 -1.11 3.54 1.32; H7 -0.14 5.06 1.34; Cu(s) 1.42 0.59 0.11; Cu(s) 0.02 -1.51 0.11; Cu(s) -1.37 0.61 0.04; Cu(s) 0.16 2.75 -0.12; Cu(s) -1.26 5.12 0.21; Cu(s) -2.52 2.91 0.09"}}, "run_times": ["a search for a fragment's poses with the learned potential PET-MAD (71 atoms): 504 s on 16 vCPUs (AMD EPYC).", "a search for a step's saddles with the learned potential PET-MAD (71 atoms): 488 s on 16 vCPUs (AMD EPYC).", "rev-vdW-DF2 search for a saddle and its ends in our DFT code, with the learned potential PET-MAD choosing the steps (71 atoms): 1,123 s on 16 vCPUs (Intel Xeon).", "rev-vdW-DF2 relaxation of a slab in our DFT code (64 atoms): 33 s on 16 vCPUs (AMD EPYC).", "rev-vdW-DF2 single point on a slab in our DFT code, with a search for lower electronic states, 3 runs (64 to 71 atoms): 61 to 365 s each on 16 vCPUs (AMD EPYC, Intel Xeon).", "r²SCAN+rVV10 single point on a slab in our DFT code, with a search for lower electronic states, 2 runs (64 to 71 atoms): 156 to 861 s each on 16 vCPUs (AMD EPYC, Intel Xeon).", "optB88-vdW single point on a slab in our DFT code, with a search for lower electronic states, 2 runs (64 to 71 atoms): 51 to 115 s each on 16 vCPUs (AMD EPYC, Intel Xeon).", "RPBE single point on a slab in our DFT code, with a search for lower electronic states, 2 runs (64 to 71 atoms): 42 to 127 s each on 16 vCPUs (AMD EPYC, Intel Xeon).", "searches for saddles and their ends with a learned potential, and not DFT (71 atoms): 14 s on one shared H100.", "rev-vdW-DF2 force constants of an adsorbate by finite differences in our DFT code, 2 runs (71 atoms): 313 to 643 s each on 16 vCPUs (AMD EPYC, Intel Xeon)."]}